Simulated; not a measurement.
{"formula": "CuH10C10P2O2I", "space_group": "C2", "property": "Seebeck coefficient against doping and temperature", "of": {"carriers": "holes"}, "method": {"name": "Boltzmann equation at a constant relaxation time, on HSE06's bands with spin–orbit coupling, as our own script fitted them to its levels and r²SCAN's", "program": "The DFT code and BoltzTraP2 26.3.1", "known_error": "In our only tests with gaps over 1 eV in r²SCAN, on three oxides and TiCoSb, whose gaps reach 2.2 eV, it fell short of all 14 measured coefficients, typically by a third. Our checks add no k-points between the lines that a note describes, so a value can occasionally be off by several times what they show, above all where many bands cross near an edge, as in a supercell."}, "notes": ["Each mass is that of one parabolic band with as many holes and the same conductivity or Seebeck coefficient.", "While one sign of carrier conducts, the coefficient depends on how the relaxation time changes with energy, and not on its length. The second set of values has scattering in proportion to the density of states, which in doped crystals missed measurements by more, nearly always falling short, and sometimes had the wrong sign.", "The highest power factor is sought among the dopings of 10¹⁷ to 10²¹ per cm³ that give the coefficient the carriers' own sign, and leave the Fermi level within 0.5 eV of the gap.", "Doping only moves the Fermi level in the static crystal's bands, which is crude at 10²¹ per cm³. Phonon drag and polarons are left out, and whether the crystal can be so doped or so heated isn't calculated.", "The remaining notes are on the crystal's structure and ground state.", "r²SCAN binds monovalent Cu in halides too weakly against divalent Cu and the metal, by 0.3 to 0.5 eV for each Cu atom in our tests against measurement. So it makes the real CuCl, CuBr and CuI unstable, and halides with less Cu too stable.", "r²SCAN+rVV10 puts Cu's and Ag's filled d levels too high, so such a compound's gap is typically 0.6 to 1.1 eV too narrow, and can close."], "caution": "Some of these results are doubtful; see the notes after them.", "structure": {"cell": {"a": 21.268, "b": 7.343, "c": 4.028, "beta": 91.37}, "sites": [["Cu", "2a", 0, 0.0002, 0], ["H", "4c", 0.0609, 0.4568, 0.1776], ["H", "4c", 0.12, 0.8647, 0.6324], ["H", "4c", 0.1587, 0.6186, 0.0729], ["H", "4c", 0.2458, 0.1655, 0.604], ["H", "4c", 0.2475, 0.4727, 0.809], ["C", "4c", 0.0986, 0.3865, 0.0533], ["C", "4c", 0.1538, 0.0985, 0.7557], ["C", "4c", 0.1542, 0.4774, 0.9945], ["C", "4c", 0.2045, 0.2165, 0.7267], ["C", "4c", 0.2049, 0.3948, 0.8417], ["P", "4c", 0.0849, 0.1631, 0.9502], ["O", "4c", 0.1604, 0.9279, 0.6308], ["I", "2b", 0, 0.7652, 0.5]], "relaxed_in": "r²SCAN+rVV10", "starting_structure": "a measured one from the Crystallography Open Database"}, "values": {"net_doping_per_cm3": [1e+18, 1e+19, 1e+20, 1e+21], "seebeck_coefficient_microvolt_per_K": {"300 K": [625, 426, 226, 19], "600 K": [659, 461, 260, 42], "900 K": [676, 477, 276, 60]}, "seebeck_coefficient_with_scattering_by_density_of_states_microvolt_per_K": {"300 K": [642, 444, 247, 32], "600 K": [683, 484, 283, 53], "900 K": [693, 494, 293, 63]}, "seebeck_coefficient_by_axis_microvolt_per_K": {"best conducting": {"300 K": [627, 428, 228, 20], "600 K": [660, 462, 261, 42], "900 K": [676, 478, 277, 60]}, "second": {"300 K": [556, 357, 151, null], "600 K": [null, null, null, null], "900 K": [null, null, null, null]}, "third": {"300 K": [null, null, null, null], "600 K": [null, null, null, null], "900 K": [null, null, null, null]}}, "conductivity_over_relaxation_time_1e18_per_ohm_m_s": {"300 K": [0.022, 0.22, 2.2, 17], "600 K": [0.02, 0.2, 2.0, 16], "900 K": [0.018, 0.18, 1.8, 14]}, "conductivity_over_relaxation_time_by_axis_1e18_per_ohm_m_s": {"best conducting": {"300 K": [0.063, 0.63, 6.3, 52], "600 K": [0.06, 0.59, 5.9, 48], "900 K": [0.054, 0.54, 5.4, 43]}, "second": {"300 K": [0.0016, 0.016, 0.13, null], "600 K": [null, null, null, null], "900 K": [null, null, null, null]}, "third": {"300 K": [null, null, null, null], "600 K": [null, null, null, null], "900 K": [null, null, null, null]}}, "fermi_level_below_the_valence_band_top_eV": {"300 K": [-0.13, -0.07, -0.01, 0.15], "600 K": [-0.31, -0.19, -0.06, 0.16], "900 K": [-0.49, -0.31, -0.12, 0.15]}, "conductivity_mass_in_electron_masses": {"300 K": [1.3, 1.3, 1.3, 1.6], "600 K": [1.4, 1.4, 1.4, 1.8], "900 K": [1.5, 1.5, 1.6, 2.0]}, "seebeck_mass_in_electron_masses": {"300 K": [2.8, 2.8, 2.6, 0.65], "600 K": [1.8, 1.8, 1.7, 0.7], "900 K": [1.4, 1.4, 1.3, 0.68]}, "highest_power_factor_over_relaxation_time_1e10_W_per_m_K2_s": {"300 K": 12, "600 K": 15, "900 K": 17}, "doping_at_that_power_factor_per_cm3": {"300 K": 2e+20, "600 K": 2e+20, "900 K": 3e+20}, "seebeck_coefficient_at_that_power_factor_microvolt_per_K": {"300 K": 179, "600 K": 191, "900 K": 194}, "gap_of_these_bands_eV": 2.95}, "ground_state": {"method": "r²SCAN+rVV10", "program": "dft", "energy_above_hull_meV_per_atom": 258, "magnetic_order": "none"}, "notes_on_the_results": {"notes": ["The bands are r²SCAN's, corrected by a fit to HSE06's own levels at 40 k-points. Near the edges the fit misses a point that is left out of it by about 2 meV, on average.", "The bands have a gap of 2.95 eV, against a gap of 2.26 eV in r²SCAN with spin–orbit coupling.", "Within 0.3 eV of their top, the valence bands have maxima at the zone-boundary point k = (1, 0, 0) (one valley). Here k is in the reciprocal axes of the conventional cell. Valleys with a barrier of under 15 meV between them count as one. Where two bands cross, the interpolation can make the crossing look like a valley.", "The sums count the calculated bands' states within 1.2 eV of the band edges, with BoltzTraP2's limit on the Fermi function's argument (fd._FD_XMAX) set to 60. For the second set, our script finds the mean squared velocity at each energy in bins of 0.005 meV, on up to eight randomly shifted k-meshes.", "BoltzTraP2 interpolated the bands from 1,036 k-points that symmetry leaves distinct, and misses further points near the edges by about 1 meV. The crystal's lattice planes lie up to 10.6 Å apart, so each k-point near a band edge was put on a line of 16 across the zone, at right angles to those planes. As a check, the sums were repeated with lines of half as many, and with a Fourier series that is smoother from one line to the next, each time with other random shifts. That changes the given tables of Seebeck coefficients and conductivities by 2% or less, with a coefficient's size taken as at least 86 μV/K and at most 500. The values along an axis are null wherever it conducts under 2% as well as the best, since the fit's errors of a few meV can exceed the bands' own dispersion along it.", "The values without an axis are for grains of all orientations side by side. In so low a symmetry the axes are the conductivity's principal ones, which are found anew at each doping and temperature. It can conduct under 5% as well along the second and along the third as it does at best, so the coefficient there is of little use."]}, "run_times": {"this_property": ["r²SCAN single point (26 atoms, 30 k-points): 16 s on 4 vCPUs (AMD EPYC).", "r²SCAN single point (26 atoms, 120 k-points): 18 s on 16 vCPUs (AMD EPYC).", "r²SCAN single point with band energies, 2 runs (26 atoms, 30 k-points): 10 s (bands at 21 k-points) and 14 s (bands at 67 k-points) on 16 vCPUs (AMD EPYC).", "r²SCAN+SOC single point with band energies, 7 runs (26 atoms, 30 k-points): from 16 s (bands at 12 k-points) to 67 s (bands at 77 k-points) on 16 vCPUs (AMD EPYC), summing to 4.8 min.", "Gaussian-process model of a hybrid's correction to the bands, 3 runs: 1 to 3 s each on 4 vCPUs (Intel Xeon), summing to 6 s.", "HSE06+SOC single point with band energies, 2 runs (26 atoms, 12 k-points, light settings): 3.2 min (bands at 15 k-points) and 4.1 min (bands at 19 k-points) on 16 vCPUs (AMD EPYC).", "r²SCAN+SOC single point with band energies, 6 runs (26 atoms, 30 k-points, bands at 125 k-points): 74 s to 4.6 min each on 16 vCPUs (Intel Xeon), summing to 19 min.", "BoltzTraP2, band interpolation and Boltzmann transport, 3 runs (26 atoms, 18 bands): from 34 s (522 irreducible k-points) to 46 s (1,036 irreducible k-points) on 4 vCPUs (AMD EPYC), summing to 2.0 min.", "BoltzTraP2, band interpolation and search for valleys (26 atoms, 18 bands, 292 irreducible k-points): 4 s on 4 vCPUs (AMD EPYC).", "Together these used 8.6 vCPU-hours."]}}